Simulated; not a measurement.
{"subject": "Segregation of C as an interstitial to the metastable form of the coincidence interface of Al-terminated θ-CuAl2(001) with Ta-terminated WC-type TaN(0001)", "series": ["Guests as interstitials at the metastable form of the coincidence interface of Al-terminated θ-CuAl2(001) with Ta-terminated WC-type TaN(0001), in which the guest changes", "C as an interstitial at the interfaces of CuAl2 (θ phase), in which the other material or the faces that meet changes"], "method": "Plane-wave PAW r²SCAN, at a cutoff of 510 eV, with no spin–orbit coupling, zero-point energy or entropy. The periodic cell has 198 sites and one guest for every 1.08 nm² of the interface, 8.5 Å from its images. Its size is fixed, and its second interface, whose atoms are held, is 13.0 Å away across the CuAl2. The learned potential PET-MAD proposed forms at the interface from 66 starts. r²SCAN relaxed 6 of those forms, mostly the likeliest to be lowest. The perfect crystal, in a cell of 96 sites, was searched likewise. Throughout, the perfect crystal included, the guest is an added atom. It may prefer another sort of site, which isn't compared here. A guest beside a vacancy wasn't tried, and a large one may lie lower there. Nor was it tried on the sites of the TaN or inside that, where it may lie lower. Relaxations ran to 0.015 eV/Å, looser than the program's default, on 4 k-points with a Gaussian smearing of 0.25 eV. Each energy is a single point on 22 k-points, at a smearing of 0.15 eV, with a search for lower electronic states, extrapolated to no smearing. In those the program solves a few k-points and interpolates to the rest, which isn't its default, and the search's trials take a coarser mesh. The other cells' meshes are about as dense. The other methods are such single points on r²SCAN's lowest structures, scaled to their own volume of CuAl2: PBEsol (480 eV, lengths × 1.0011) and RPBE (480 eV, lengths × 1.0199). Neighbours are an element's atoms up to 1.25 times as far as its nearest. A Bader charge is left out where the program warned that the basins are ill-defined. A segregation energy is a form's energy less that of the guest's lowest form in the perfect crystal, so a negative one means that the interface binds it. Whether the guest would dissolve or precipitate isn't tested.", "known_errors": "In our tests on 6 cases at interfaces, twice the area moved the lowest segregation energy by 0.04 eV on average (8% of the mean size, and at most 0.11 eV), and the change in the work of separation by 0.07 eV on average (8% of the mean size, and at most 0.18 eV). Harder searches on other potentials found a form over 0.05 eV lower, in the bulk or at the interface, in none of 20 random cases, and on the faces in 4 of 20. None of those tests had a compound wire or SiO2. An added guest in a conducting compound has many forms. ", "lab_check": "Too few measurements could be compared to pass or fail our segregation energies at interfaces. Against the only one, a loosely measured enthalpy at Al's interface with Al₂O₃, r²SCAN bound the guest too weakly, by 57% of the measured size.", "clean_interface": {"method": "r²SCAN", "surface_cells_of_wire_and_partner": [3, 15], "angle_between_their_shortest_lattice_vectors_deg": 15.0, "wire_strain_percent": 0, "partner_principal_strains_percent": [0.1, -3.7], "wire_thickness_A": 13.0, "partner_thickness_A": 11.0, "wire_atoms_in_a_full_layer": 18, "wire_atoms_added_at_the_interface": 3, "wires_outer_layers": [{"atoms": 15, "spacing_from_the_partners_first_layer_A": 2.29}], "pairs_across_the_interface": {"Al-N": {"shortest_A": 3.72}, "Al-Ta": {"shortest_A": 2.7, "within_3.49_A": {"pairs_per_nm2": 38.9, "mean_A": 2.84}}, "Cu-N": {"shortest_A": 3.61}, "Cu-Ta": {"shortest_A": 2.63, "within_3.62_A": {"pairs_per_nm2": 2.8, "mean_A": 2.74}}}, "work_of_separation_J_m2": 3.94, "parted_face": "The faces keep the interface's own arrangement or number of atoms, so they aren't both perfect.", "work_of_adhesion_against_a_perfect_face_J_m2": 3.65, "work_of_parting_one_layer_within_the_wire_J_m2": 2.19, "found_by": "learned potentials' searches over translations and the number of the wire's formula units, with the lowest forms relaxed in r²SCAN. The orientation and termination were chosen, and the interface was kept sharp."}, "doubts": ["Some of these results are doubtful; see the notes after them."], "in_the_perfect_crystal": [{"form": "interstitial", "r²SCAN": {"nearest_site_of_the_clean_cell_A": 1.79, "guest_to_neighbours_A": {"Al": [1.95, 1.95, 1.96, 1.96]}, "guest_Voronoi_volume_A3": 10.8, "largest_move_of_the_host_A": 0.16, "guest_Bader_charge_e": -2.75}}], "at_the_interface": [{"form": "interstitial, 2.2 Å from the plane", "such_places_per_nm2": 0.93, "r²SCAN": {"nearest_site_of_the_clean_cell_A": 1.94, "guest_to_neighbours_A": {"Al": [2.01, 2.01, 2.03, 2.06, 2.08]}, "guest_Voronoi_volume_A3": 10.2, "largest_move_of_the_host_A": 1.35, "segregation_energy_eV": -0.48}}, {"form": "interstitial, 0.4 Å from the plane", "such_places_per_nm2": 0.93, "r²SCAN": {"nearest_site_of_the_clean_cell_A": 1.77, "guest_to_neighbours_A": {"Al": [1.97, 1.99, 2.04], "Ta": [2.19, 2.25, 2.28]}, "guest_Voronoi_volume_A3": 9.6, "largest_move_of_the_host_A": 0.31, "guest_Bader_charge_e": -2.94, "segregation_energy_eV": -0.33}}, {"form": "interstitial, 0.4 Å from the plane", "such_places_per_nm2": 0.93, "r²SCAN": {"nearest_site_of_the_clean_cell_A": 1.77, "guest_to_neighbours_A": {"Al": [1.95, 1.96, 2.03], "Ta": [2.18, 2.2, 2.31]}, "guest_Voronoi_volume_A3": 9.3, "largest_move_of_the_host_A": 0.23, "segregation_energy_eV": -0.32}}, {"form": "interstitial, 0.4 Å from the plane", "such_places_per_nm2": 0.93, "r²SCAN": {"nearest_site_of_the_clean_cell_A": 1.71, "guest_to_neighbours_A": {"Al": [2.0, 2.0, 2.0], "Ta": [2.2, 2.22, 2.33]}, "guest_Voronoi_volume_A3": 9.7, "largest_move_of_the_host_A": 0.38, "segregation_energy_eV": -0.3}}, {"form": "interstitial, 0.4 Å from the plane", "such_places_per_nm2": 0.93, "r²SCAN": {"nearest_site_of_the_clean_cell_A": 1.87, "guest_to_neighbours_A": {"Al": [1.99, 2.0, 2.01], "Ta": [2.18, 2.27, 2.27]}, "guest_Voronoi_volume_A3": 9.6, "largest_move_of_the_host_A": 0.45, "guest_Bader_charge_e": -2.95, "segregation_energy_eV": -0.27}}, {"form": "interstitial, 0.4 Å from the plane", "such_places_per_nm2": 0.93, "r²SCAN": {"nearest_site_of_the_clean_cell_A": 1.74, "guest_to_neighbours_A": {"Al": [1.96, 2.0, 2.03], "Ta": [2.2, 2.25, 2.25]}, "guest_Voronoi_volume_A3": 9.6, "largest_move_of_the_host_A": 0.49, "guest_Bader_charge_e": -2.95, "segregation_energy_eV": -0.14}}], "lowest_form": {"segregation_energy_eV": {"r²SCAN": -0.48, "PBEsol": -0.38, "RPBE": -0.38}, "agreement": "The methods agree on the sign. In r²SCAN, PBEsol and RPBE the interface binds the guest. They span 0.10 eV, or 21% of the largest."}, "cohesion": {"method": "The cell is parted between its two materials by 13 Å of vacuum, with a dipole correction, and relaxed. The change in the work of separation is the guest's energy on the faces less that in its lowest form at the interface (Rice and Wang's measure), so a positive one strengthens it and a negative one embrittles it. This is ideal brittle parting, with no plasticity, and it matters only as far as the guest gathers there. r²SCAN relaxed 13 of the potential's forms on the faces. The two materials stay joined at the cell's second interface.", "lab_check": "This sort missed its lab check, of the sign of a guest's effect on adhesion. With the guest in the lowest form that counted on either face, r²SCAN (in some cases r²SCAN+rVV10) had the right sign in 12 of 13 cases where it lowers a measured adhesion, and in 6 of 11 where it raises one (3 of 11 before we found values on oxides' faces unsound, and stopped counting them). With the guest kept on the wire's face those were 9 of 13 and 9 of 11. Most of the measurements are loose, and a bare face can be far more reactive than a real one.", "doubts": ["Some of these results are doubtful; see the notes after them."], "with_the_guest_on_the_face_of_the_wire": {"form": "added, 1.0 Å beneath the outermost plane of the face of CuAl2, though open to the vacuum", "r²SCAN": {"guest_to_neighbours_A": {"Al": [1.94, 1.99, 2.0, 2.0], "Cu": [2.37]}, "largest_move_of_the_host_A": 1.04, "change_in_work_function_eV": 0.04, "segregation_energy_eV": -0.73}, "change_in_work_of_separation_eV_per_guest": {"r²SCAN": -0.25, "PBEsol": -0.43, "RPBE": -0.25}, "at_this_coverage": {"r²SCAN": {"J_m2": -0.04, "percent_of_the_clean_work": -0.9}}, "agreement": "The methods agree on the sign. In r²SCAN, PBEsol and RPBE it lowers the work of this parting, which isn't the easiest. They span 0.18 eV, or 42% of the largest."}, "with_the_guest_on_the_face_of_the_other_material": {"form": "added, 1.3 Å beyond the outermost plane of the face of TaN", "r²SCAN": {"guest_to_neighbours_A": {"Ta": [2.05, 2.06, 2.06], "N": [2.74]}, "largest_move_of_the_host_A": 0.07, "guest_Bader_charge_e": -1.45, "change_in_work_function_eV": 0.04, "segregation_energy_eV": -1.39}, "change_in_work_of_separation_eV_per_guest": {"r²SCAN": -0.91, "PBEsol": -0.96, "RPBE": -1.07}, "at_this_coverage": {"r²SCAN": {"J_m2": -0.13, "percent_of_the_clean_work": -3.4}}, "agreement": "The methods agree on the sign. In r²SCAN, PBEsol and RPBE it lowers the work of separation of the interface. They span 0.16 eV, or 15% of the largest."}, "notes_on_the_results": {"doubts": ["A form that counts on the faces moves three or more of the host's atoms by over 0.6 Å in this narrow cell, so its energy may depend on the coverage. ", "In r²SCAN, on the faces, the cell without the guest is magnetic, which may be an artefact.", "The clean CuAl2 parts more easily within itself, so this isn't where the joint would break, and its own atoms may also gain by staying on the other face.", "So its faces are metastable, and the value of a guest that disturbs them is unsure by up to about 0.5 eV."]}}, "structure": {"about": "The lowest form at the interface, relaxed in r²SCAN, in Å, from the guest outwards. The interface is normal to z.", "cell": [[6.001, 6.001, 0.0], [-12.001, 6.001, 0.0], [-0.606, -0.121, 23.986]], "atoms": "C 0.00 0.00 0.00; Al -1.68 -0.31 1.05; Al -0.52 1.17 -1.55; Al 1.37 -1.23 0.87; Al 0.43 1.74 1.02; Al -0.26 -1.45 -1.47; Al 2.30 1.04 -1.66; Ta -0.02 0.06 3.37; Al -0.85 -3.13 1.08; Al 3.18 0.94 1.15; Cu -2.02 -0.37 -2.86; Cu 0.87 -3.35 -0.63; Cu 1.03 3.38 -0.81; Cu -2.91 1.67 -1.48; Al -2.61 2.50 1.01; Cu 3.84 -0.43 -0.66; Cu 0.98 2.56 -3.02; Al -2.81 -2.41 -1.79; Al 2.88 -2.42 -1.74; Al -1.14 3.66 -1.71; Al 0.11 0.49 -4.17; Ta -2.02 -1.93 3.33; Ta 0.78 -2.72 3.33; Ta 1.97 2.06 3.34; Ta 2.77 -0.74 3.34; Al -3.60 -2.31 1.07; Ta -0.85 2.85 3.28; Ta -2.83 0.87 3.33; Al -0.41 4.39 0.98; Al -4.39 0.43 1.04; Cu 0.97 -3.42 -3.05; Al 4.12 -2.00 1.12; Al 2.20 -4.12 1.09; Al 2.04 -1.41 -4.19; Al -1.01 -2.40 -4.11; Al -4.58 -0.20 -1.94; N 1.15 -1.12 4.81; N -1.64 -0.33 4.80; N 0.35 1.67 4.80; Cu 4.09 -0.45 -3.03; Al -2.90 1.59 -4.13; Al 3.17 1.66 -4.16; Al 5.03 1.53 -1.78; Cu -5.26 1.87 -0.69; Al -3.75 4.01 -1.31; Cu -1.91 -0.41 -5.34; Al -1.04 3.49 -4.38; N -0.84 -3.11 4.80; N 3.16 0.88 4.81; Al 2.04 -5.27 -1.66; N -2.45 2.47 4.80; Ta -4.84 -1.14 3.31; Al 5.90 0.14 0.99; Ta 4.79 1.27 3.36; Al -3.97 -1.39 -4.31; Ta 3.58 -3.53 3.34; Cu 1.09 2.56 -5.38; Al 5.62 -1.87 -1.42; Ta -3.63 3.66 3.36; Ta -0.05 0.07 6.25; Al -3.43 5.20 1.14; Cu -4.97 2.56 -2.99; Cu -5.27 3.46 1.13; N -3.65 -2.32 4.80; N 1.96 -3.92 4.81; N 3.96 -1.92 4.82; Al 0.14 -1.39 -6.39; N -4.45 0.48 4.79; Cu 1.04 -3.48 -5.47; N -0.45 4.48 4.78; Cu -2.12 5.48 -3.07; Ta 5.59 -1.52 3.38; Ta -5.61 1.67 3.34; Al 2.11 0.54 -6.39; Cu 4.14 -0.41 -5.44; Ta -2.05 -1.93 6.24; Ta 0.76 -2.72 6.25; Ta 1.95 2.07 6.24; Al 3.03 -4.45 -4.27; Ta 2.75 -0.72 6.25; Al -1.04 1.68 -6.59; Ta -0.85 2.87 6.22; Ta -2.85 0.87 6.23; Al 5.06 -2.48 -4.24; Al -7.08 1.37 1.00; Al -5.92 0.45 -4.28; Al -2.57 -2.70 -6.46; Al 6.13 0.52 -4.32; Al -4.04 4.60 -4.36; Al 3.18 -2.52 -6.40; Al -3.90 0.51 -6.52; N 5.95 0.09 4.83; Cu -4.86 2.54 -5.42; Al -7.25 1.60 -2.09; N -5.25 3.28 4.81; N -3.24 5.29 4.80; N 1.15 -1.12 7.71; N -1.65 -0.32 7.69; N 0.34 1.68 7.69; Cu -7.88 -0.29 -0.63; Ta 4.75 1.28 6.25; Ta -4.85 -1.13 6.23; Cu -1.94 -0.60 -7.72; Ta 3.55 -3.52 6.26; Cu -1.97 5.49 -5.51; Ta -3.65 3.68 6.24; Cu 1.37 2.65 -7.72; Ta 7.56 0.48 3.35; Ta -7.63 -0.33 3.32; N -0.85 -3.12 7.70; N 3.14 0.88 7.70; N -2.45 2.48 7.68; Al 0.57 0.18 -8.44; Ta 5.55 -1.52 6.26; Cu 1.33 -3.14 -7.81; Ta -5.65 1.68 6.24; Al -2.97 3.66 -7.24; Cu 3.88 -0.67 -7.81; N -7.24 1.28 4.80; N -3.66 -2.32 7.69; N 1.95 -3.92 7.71; Al -5.81 -1.41 -6.56; N 3.94 -1.92 7.71; N -4.46 0.48 7.68; N -0.46 4.48 7.68; Al 2.13 -5.44 -6.77; Al 5.36 1.32 -7.31; Ta -0.06 0.08 9.17; Al 6.13 -1.49 -6.73; Ta -2.06 -1.92 9.14; Ta 1.94 2.08 9.14; Ta 0.74 -2.72 9.16; Cu -5.07 2.27 -7.82; Ta 2.74 -0.72 9.16; Ta -2.86 0.88 9.13; Ta -0.86 2.88 9.13; Al -6.97 1.64 -6.46; N 5.94 0.08 7.71; Al -0.21 -2.23 -9.54; Ta 7.56 0.48 6.26; Ta -7.65 -0.32 6.23; N -5.26 3.28 7.70; N -3.26 5.29 7.69; Al -1.62 2.36 -9.55; Cu -1.35 -0.13 -9.92; Al 2.98 0.96 -9.52; Al 2.53 -1.81 -9.56; Al -3.68 0.50 -9.45; Cu 0.87 2.09 -9.91; Al -3.04 -2.20 -9.57; Ta 4.74 1.28 9.16; Ta -4.86 -1.12 9.13; Al 0.25 4.41 -9.46; Ta 3.54 -3.52 9.17; Ta -3.66 3.68 9.13; N -7.26 1.28 7.69; Cu 0.80 -4.37 -9.73; N 1.13 -1.12 10.61; N -1.66 -0.31 10.60; N 0.32 1.68 10.60; Ta 5.54 -1.52 9.17; Al 3.16 -4.54 -9.36; Ta -5.66 1.68 9.14; Cu -7.56 -0.21 -7.84; Cu 5.11 -0.05 -9.74; Al 5.27 -2.42 -9.36; Cu -4.09 2.98 -9.81; N -0.87 -3.11 10.58; N 3.12 0.88 10.58; N -2.47 2.49 10.53; Cu -2.23 4.84 -9.82; N -3.69 -2.30 10.57; N -4.48 0.48 10.56; N -0.46 4.49 10.56; N 1.94 -3.93 10.62; N 3.94 -1.93 10.62; Al -6.32 1.04 -9.59; Ta 0.56 0.18 -11.84; Ta 7.54 0.48 9.17; Ta -7.66 -0.32 9.14; Al 7.44 -0.69 -9.35; N 5.92 0.09 10.63; Ta -1.47 -1.81 -11.97; Ta -2.29 1.03 -11.98; N -5.27 3.28 10.58; N -3.26 5.29 10.58; Ta 1.34 -2.63 -11.93; Ta -0.29 3.03 -11.98; Ta 3.37 -0.60 -11.93; Ta 2.55 2.21 -11.97; Ta -4.26 -0.99 -11.90; N -7.28 1.29 10.59; Ta 4.16 -3.42 -11.83; Ta -3.64 3.66 11.99; Ta -5.04 1.77 -11.96; Ta 5.32 1.42 -11.92; Ta 6.16 -1.43 -11.88; Ta -7.03 -0.22 -11.96; Ta 8.17 0.58 -11.88"}, "notes_on_the_results": {"doubts": ["The clean interface is only metastable. ", "A form that counts at the interface moves three or more of the host's atoms by over 0.6 Å in this narrow cell, so its energy may depend on the coverage. "]}, "run_times": ["relaxations with the learned potential PET-MAD, which propose the guest's sites, 4 runs (96 to 198 atoms): 206 to 700 s each on 16 vCPUs (AMD EPYC).", "r²SCAN relaxation, 4 runs (96 to 97 atoms): 94 to 401 s each on 8 vCPUs (AMD EPYC).", "r²SCAN single point, with a search for lower electronic states, in the DFT code, 2 runs (96 to 97 atoms): 359 to 502 s each on 8 vCPUs (AMD EPYC).", "PBEsol stresses of the perfect crystal, for its lattice, in the DFT code (6 atoms): 51 s on 16 vCPUs (AMD EPYC).", "PBEsol single point, with a search for lower electronic states, in the DFT code, 2 runs (96 to 97 atoms): 132 to 186 s each on 8 vCPUs (AMD EPYC, Intel Xeon).", "RPBE stresses of the perfect crystal, for its lattice, in the DFT code (6 atoms): 49 s on 16 vCPUs (AMD EPYC).", "RPBE single point, with a search for lower electronic states, in the DFT code, 2 runs (96 to 97 atoms): 235 to 347 s each on 8 vCPUs (AMD EPYC, Intel Xeon).", "r²SCAN relaxation, 9 runs (198 to 199 atoms): 336 to 663 s each on 16 vCPUs (AMD EPYC, Intel Xeon).", "r²SCAN single point, with a search for lower electronic states, in the DFT code, 6 runs (198 to 199 atoms): 1,335 to 2,902 s each on 16 vCPUs (AMD EPYC, Intel Xeon).", "r²SCAN single point, with a search for lower electronic states, in the DFT code, in which at least one calculation stopped for want of memory (199 atoms): 1,918 s on 16 vCPUs (Intel Xeon).", "r²SCAN single point, with a search for lower electronic states, in the DFT code, 5 runs (198 to 199 atoms): 59 to 482 s each on one H200.", "PBEsol single point, with a search for lower electronic states, in the DFT code, 5 runs (198 to 199 atoms): 34 to 75 s each on one H200.", "RPBE single point, with a search for lower electronic states, in the DFT code, 5 runs (198 to 199 atoms): 30 to 178 s each on one H200.", "r²SCAN relaxation, 21 runs (198 to 199 atoms): 21 to 35 s each on one H200.", "r²SCAN relaxation, 4 runs (198 to 199 atoms): 28 to 48 s each on one H100."]}